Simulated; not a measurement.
{"formula": "MnBi", "space_group": "P6_3/mmc", "property": "Raman spectrum", "method": {"name": "harmonic modes at Γ, from force constants by displacements in r²SCAN", "program": "The DFT code, with our own scripts for the modes and their symmetries", "known_error": "In our tests on 8 metals, half of 23 measured Raman lines were met within 2.1%, but three were 13 to 15% off."}, "notes": ["The lines' areas aren't calculated.", "Scattering by magnons is left out.", "The k-points can move a metal's low modes far: in our tests a denser mesh raised one by half in one metal, and made a large imaginary one real in another.", "The vibrations are calculated without spin–orbit coupling, which can shift them with such heavy atoms.", "The remaining notes are on the crystal's structure and ground state.", "r²SCAN can give a metal moments that are too large, or that the real one lacks, and can choose the wrong order.", "r²SCAN's large moments on Mn made several metals' volumes over 5% too large in our tests."], "caution": "Some of these results are doubtful; see the notes after them.", "structure": {"cell": {"a": 4.305, "c": 6.062}, "sites": [["Mn", "2a", 0, 0, 0], ["Bi", "2c", "1/3", "2/3", 0.25]], "relaxed_in": "r²SCAN", "starting_structure": "a measured one from the Crystallography Open Database"}, "values": {"lines_allowed_by_symmetry": 1, "strongest_line_cm-1": 74, "strongest_line_percent_of_area": null, "strongest_line_efficiency_1e-9_per_cm_per_sr": null, "total_efficiency_1e-9_per_cm_per_sr": null, "lines": [{"frequency_cm-1": 74, "symmetry": "E2g", "kinetic_energy_and_motion": "Bi 100%"}], "optical_modes_by_where_symmetry_allows_them": {"Raman": "E2g", "infrared": "A2u + E1u", "neither Raman nor infrared": "B1g + B2u + E2u"}}, "ground_state": {"method": "r²SCAN", "program": "dft", "energy_above_hull_meV_per_atom": 0, "magnetic_order": "ferromagnetic"}, "notes_on_the_results": {"notes": ["In r²SCAN the crystal has no gap, so any laser would be in resonance.", "A separate calculation of its harmonic spectrum, by frozen waves, found no imaginary mode at its own wavevectors."]}, "run_times": {"this_property": ["r²SCAN finite-difference Γ-point phonons with their ground state (4 atoms, 2,475 k-points, spin-polarised): 3.5 min on 16 vCPUs (Intel Xeon)."]}}